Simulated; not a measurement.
{"formula": "CdSiSb2", "space_group": "I-42d", "property": "band gap under pressure", "method": {"name": "r²SCAN+rVV10, from cells of slightly less and more volume with the shape and atoms relaxed, at 0 K", "program": "dft", "known_error": "In our tests of r²SCAN on nine mostly stiff crystals without moments, the gap's dE/d ln V was on average 1.0 eV from the measured one and its dE/dP 7 meV per GPa, though a soft crystal's error per GPa can be many times that."}, "notes": ["The slopes leave out spin–orbit coupling, which can change them.", "The remaining notes are on the crystal's structure and ground state.", "Without spin–orbit coupling, a narrow gap in r²SCAN+rVV10 of a compound of Sb, Te, Hg or Tl can be too wide as well as too narrow.", "With spin–orbit coupling a gap in r²SCAN+rVV10 is usually too narrow, so it needn't be nearer the real one than the gap without."], "structure": {"cell": {"a": 6.318, "c": 11.984}, "sites": [["Cd", "4a", 0, 0, 0], ["Si", "4b", 0, 0, 0.5], ["Sb", "8d", 0.2788, 0.25, 0.125]], "relaxed_in": "r²SCAN+rVV10", "starting_structure": "a calculated one from the Alexandria database"}, "values": {"gap_slope_with_pressure_meV_per_GPa": 119, "gap_slope_with_log_volume_eV": -6.36, "least_direct_gap_slope_with_log_volume_eV": -6.36, "hydrostatic_bulk_modulus_GPa": 53.6}, "ground_state": {"method": "r²SCAN+rVV10", "program": "dft", "energy_above_hull_meV_per_atom": 79, "band_gap_eV": 0.65, "band_gap_with_spin_orbit_eV": 0.51, "magnetic_order": "none"}, "notes_on_the_results": {"notes": ["With 2% less and more volume (steps of 0.02 in ln V), and the shape and atoms relaxed, the pressure changes by +1.12 and −1.02 GPa, which is a bulk modulus of 53.6 GPa. Each 1% of volume changes a by 0.32% and c by 0.36%.", "The r²SCAN+rVV10 gap changes by +129 meV when squeezed and by −126 meV when stretched, so dE/d ln V is −6.36 eV and dE/dP is 118.6 meV per GPa.", "The gap stays direct, so the least direct gap has nearly the same slope."]}, "run_times": {"this_property": ["r²SCAN+rVV10 relaxation in a fixed cell, 5 runs (8 atoms, 200 k-points): from 6 s (1 step) to 13 s (3 steps) on 16 vCPUs (AMD EPYC), summing to 44 s.", "r²SCAN+rVV10 single point with band energies, 3 runs (8 atoms, 5×5×5 k-mesh, bands at 31 k-points): 20 to 21 s each on 4 vCPUs (AMD EPYC), summing to 61 s.", "Together these used 16 vCPU-minutes."]}}